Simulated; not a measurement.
{"material": "WP₂ on c-BN(001)", "family": "contacts to nitride semiconductors", "design": {"semiconductor": "c-BN", "face": "(001)", "contact": "WP2"}, "name": "WP₂ on c-BN(001)", "semiconductor": "c-BN", "semiconductor_face": "(001)", "contact": "WP2", "contact_structure": "relaxed from COD 1537273", "contact_space_group": "Cmc2_1", "spin": "none, so any magnetic order is left out", "terminating_element": null, "segregated_element": null, "method": "Periodic cells of alternating semiconductor and contact, each with two interfaces and its own orientation of the contact, which takes the strain. The learned potential PET-MAD chose each cell's endings and arrangement. Our DFT code then relaxed all but the semiconductor's middle in r²SCAN (PAW, 480 eV). A barrier joins r²SCAN's Fermi level to the bulk's HSE06 band edges through the electrostatic potential in that middle, with spin–orbit coupling in the valence edge. It and the interface energy are means of the cell's two interfaces. The interface energy is against the bulk semiconductor and the strained contact, whose strain energy is the learned potential's, at the chemical potentials given, which are in the middle of any range that is left free, and against the pure element for any added atoms. That with no reservoir has each cell at the potentials that favour it least, of those that the two crystals allow. A relaxation has settled once its forces are under 0.12 eV/Å and the next step promises under 0.03 eV, or once they are under 0.35 eV/Å and two steps have gained under 0.03 eV.", "check_against_measurements": {"summary": "This method failed its comparison with measurements on such contacts. Against published electron barriers of 13 contacts on GaN and AlN, it was 1.16 eV off (root mean square), though studies of n-type and p-type layers differ by more than that among themselves. Within one study, the difference between two contacts was 1.00 eV off, which is worse than the 0.42 eV of predicting none. AlGaN₂, BN, most compounds and interface energies are unchecked. That comparison came before the search was made to favour stoichiometric faces, and a rerun of most of its cases was still worse than predicting none. The calculated gaps of GaN and AlN are 3.15 and 5.61 eV, against a measured 3.43 (Liu et al., MRS Proceedings) and 6.02 (Physical Review B 82, 075208, 2010). So these values are this method's, and aren't known to be a real contact's.", "properties": {}}, "notes": ["with one cell, the barrier is that of the arrangement found, and another search could give a different one", "every interface is clean and at 0 K; the search lets the outer 3 to 4 Å of each crystal mix, which for a reactive metal can take up most or all of the contact, as that may be only 11 Å thick", "the search is short and can miss the lowest arrangement, and the barriers have no image lowering or band bending", "the k-mesh is shifted to leave out the zone's centre, so states at a band's very edge aren't sampled; a negative barrier means that the Fermi level lies in the band, and its size is rough", "VASP supplied the band edges' small steps from the k-mesh to the true extrema, and the spin–orbit shift", "in choosing the cells, any more or less N than a stoichiometric face has was priced at whichever end of the semiconductor's range of chemical potentials favours it least"], "electron_barrier_eV": 3.62, "hole_barrier_eV": 2.16, "hse06_band_gap_eV": 5.78, "interface_energy_J_per_m2": 4.75, "interface_energy_with_no_reservoir_J_per_m2": 5.02, "values_are": "means over the cells", "cells_without_a_result": 0, "barrier_standard_error_eV": 0.81, "barrier_standard_error_is": "from the difference between a cell's two interfaces", "chemical_potentials_against_the_elements_eV": {"B": -1.32, "N": -1.32, "W": -0.61, "P": -0.3}, "cells": [{"contact_face": "(010)", "contact_strains_percent": [0.8, -4.8], "area_angstrom2": 45.7, "formula": "B63N63P29W12", "electron_barrier_eV": 3.62, "hole_barrier_eV": 2.16, "interface_energy_J_per_m2": 4.75, "rough_electron_barriers_at_the_semiconductors_upper_and_lower_faces_from_the_field_in_its_middle_eV": [2.81, 4.43], "k_mesh": [6, 4, 1], "largest_force_eV_per_angstrom": 0.198, "relaxation_settled": true, "thickest_mixed_layer_angstrom": 0.0, "contact_atoms": 41, "contact_atoms_over_3.6_angstrom_from_the_semiconductors": 21, "structure_from_the_learned_potential": {"lattice_angstrom": [[2.555, 5.11, 0.0], [-7.665, 2.555, 0.0], [1.123, -0.898, 29.617]], "species": ["P", "P", "P", "W", "W", "W", "P", "P", "P", "P", "P", "N", "N", "N", "B", "B", "B", "B", "B", "B", "B", "N", "N", "N", "N", "N", "N", "N", "B", "B", "B", "B", "B", "B", "B", "N", "N", "N", "N", "N", "N", "N", "B", "B", "B", "B", "B", "B", "B", "N", "N", "N", "N", "N", "N", "N", "B", "B", "B", "B", "B", "B", "B", "N", "N", "N", "N", "N", "N", "N", "B", "B", "B", "B", "B", "B", "B", "N", "N", "N", "N", "N", "N", "N", "B", "B", "B", "B", "B", "B", "B", "N", "N", "N", "N", "N", "N", "N", "B", "B", "B", "B", "B", "B", "B", "N", "N", "N", "N", "N", "N", "N", "B", "B", "B", "B", "B", "B", "B", "N", "N", "N", "N", "N", "N", "N", "B", "B", "B", "B", "B", "B", "B", "N", "N", "N", "N", "P", "P", "P", "P", "P", "P", "W", "W", "W", "P", "P", "P", "P", "P", "P", "W", "W", "W", "P", "P", "P", "P", "P", "P", "W", "W", "W", "P", "P", "P"], "cartesian_positions_angstrom": [[-0.212, 3.117, -11.076], [-6.386, 2.921, -11.004], [-1.921, 5.58, -10.951], [-5.528, 5.208, -10.978], [0.604, 5.343, -10.924], [-3.729, 2.713, -10.825], [-1.64, 2.329, -9.72], [-3.587, 4.86, -9.673], [-6.301, 5.281, -8.602], [1.45, 4.881, -8.57], [-4.091, 2.049, -8.414], [-1.379, 2.532, -8.11], [-1.327, 5.44, -8.044], [-3.692, 5.069, -8.055], [-0.111, 2.55, -7.311], [-0.07, 5.169, -7.259], [-4.969, 5.097, -7.246], [-2.574, 2.546, -7.208], [-2.51, 5.137, -7.18], [-7.296, 2.549, -7.166], [-5.492, 2.518, -7.128], [-0.027, 3.845, -6.372], [0.022, 1.296, -6.344], [-5.12, 3.834, -6.318], [-5.062, 6.372, -6.297], [-2.548, 3.827, -6.302], [-2.536, 1.285, -6.286], [-2.605, 6.374, -6.213], [1.285, 3.837, -5.451], [-1.263, 1.274, -5.426], [-3.835, 3.824, -5.415], [-1.276, 3.826, -5.414], [-6.389, 3.873, -5.414], [-3.838, 1.282, -5.395], [-3.84, 6.372, -5.341], [1.277, 5.113, -4.525], [-1.266, 2.551, -4.513], [1.272, 2.567, -4.515], [-3.825, 2.557, -4.505], [-1.277, 5.103, -4.509], [-6.394, 2.573, -4.497], [-3.844, 5.095, -4.481], [2.553, 5.112, -3.612], [0.001, 2.56, -3.611], [-5.108, 2.561, -3.607], [-5.117, 5.11, -3.604], [-0.002, 5.107, -3.614], [-2.549, 2.553, -3.607], [-2.553, 5.104, -3.605], [0.0, 1.278, -2.71], [0.0, 3.832, -2.71], [-5.11, 3.832, -2.71], [-5.11, 6.387, -2.71], [-2.555, 1.278, -2.71], [-2.555, 3.832, -2.71], [-2.555, 6.387, -2.71], [-3.832, 6.387, -1.807], [-6.387, 3.832, -1.807], [-1.278, 6.387, -1.807], [-3.832, 3.832, -1.807], [1.278, 3.832, -1.807], [-1.278, 1.278, -1.807], [-1.278, 3.832, -1.807], [-6.387, 2.555, -0.903], [-6.387, 5.11, -0.903], [-3.832, 2.555, -0.903], [-3.832, 5.11, -0.903], [1.278, 5.11, -0.903], [-1.278, 2.555, -0.903], [-1.278, 5.11, -0.903], [-2.555, 5.11, 0.0], [-5.11, 2.555, 0.0], [0.0, 5.11, 0.0], [-2.555, 2.555, 0.0], [-5.11, 5.11, 0.0], [0.0, 0.0, 0.0], [0.0, 2.555, 0.0], [-2.555, 6.387, 0.903], [-5.11, 3.832, 0.903], [-2.555, 1.278, 0.903], [-2.555, 3.832, 0.903], [-5.11, 6.387, 0.903], [0.0, 1.278, 0.903], [0.0, 3.832, 0.903], [-1.278, 3.832, 1.807], [-1.278, 6.387, 1.807], [1.278, 3.832, 1.807], [-1.278, 1.278, 1.807], [-3.832, 3.832, 1.807], [-3.832, 6.387, 1.807], [-6.387, 3.832, 1.807], [-1.278, 5.11, 2.71], [-3.832, 2.555, 2.71], [1.278, 5.11, 2.71], [-1.278, 2.555, 2.71], [-3.832, 5.11, 2.71], [-6.387, 2.555, 2.71], [-6.387, 5.11, 2.71], [-0.002, 2.552, 3.599], [-0.002, 5.113, 3.604], [-5.097, 5.114, 3.605], [0.005, -0.008, 3.608], [-2.56, 2.551, 3.606], [-2.561, 5.116, 3.609], [-5.106, 2.562, 3.611], [0.003, 1.274, 4.503], [-0.008, 3.83, 4.498], [-2.567, 1.275, 4.515], [-2.566, 3.834, 4.511], [-5.097, 6.375, 4.52], [-5.098, 3.841, 4.518], [-2.548, 6.402, 4.528], [-1.284, 1.251, 5.366], [-1.287, 3.838, 5.37], [1.278, 3.807, 5.386], [-6.378, 3.848, 5.406], [-3.835, 1.3, 5.426], [-3.828, 3.84, 5.42], [-3.817, 6.405, 5.423], [-1.284, 2.557, 6.235], [1.271, 5.052, 6.268], [-6.383, 2.613, 6.311], [-3.808, 5.092, 6.325], [-1.285, 5.152, 6.33], [-6.387, 5.11, 6.334], [-3.829, 2.562, 6.406], [-2.496, 2.541, 7.155], [0.013, 4.993, 7.17], [-0.026, 2.484, 7.195], [2.54, 5.111, 7.204], [-2.552, 5.101, 7.228], [-5.096, 5.149, 7.265], [-5.157, 2.685, 7.322], [-0.212, 3.736, 8.041], [-4.959, 6.42, 8.048], [-0.224, 1.258, 8.053], [-5.035, 3.94, 8.173], [-1.914, 1.202, 8.436], [-3.341, 6.453, 8.602], [-1.895, 3.853, 8.64], [0.659, 3.919, 9.789], [-5.33, 3.92, 9.813], [-3.467, 1.322, 9.96], [-3.028, 6.948, 11.028], [-1.384, 4.378, 11.091], [0.37, 1.892, 11.116], [-3.83, 4.684, 11.196], [2.172, 4.718, 11.22], [-2.079, 2.103, 11.367], [-5.962, 3.413, 12.895], [0.009, 3.406, 12.935], [-1.702, 5.953, 12.925], [-5.162, 5.686, 13.088], [0.792, 5.66, 13.17], [-3.499, 3.124, 13.128], [-7.317, 2.628, 14.368], [-1.377, 2.631, 14.391], [-3.092, 5.182, 14.374], [-6.078, 5.178, 15.42], [-0.112, 5.192, 15.464], [-4.368, 2.594, 15.437], [-6.466, 3.117, 16.684], [-0.499, 3.142, 16.722], [-2.196, 5.65, 16.713], [-1.277, 0.871, 16.901], [-2.991, 3.363, 16.903], [-4.683, 5.947, 16.882]]}, "structure_relaxed_in_r2scan": {"lattice_angstrom": [[2.555, 5.11, 0.0], [-7.665, 2.555, 0.0], [1.009, -0.845, 29.666]], "species": ["P", "P", "P", "W", "W", "W", "P", "P", "P", "P", "P", "N", "N", "N", "B", "B", "B", "B", "B", "B", "B", "N", "N", "N", "N", "N", "N", "N", "B", "B", "B", "B", "B", "B", "B", "N", "N", "N", "N", "N", "N", "N", "B", "B", "B", "B", "B", "B", "B", "N", "N", "N", "N", "N", "N", "N", "B", "B", "B", "B", "B", "B", "B", "N", "N", "N", "N", "N", "N", "N", "B", "B", "B", "B", "B", "B", "B", "N", "N", "N", "N", "N", "N", "N", "B", "B", "B", "B", "B", "B", "B", "N", "N", "N", "N", "N", "N", "N", "B", "B", "B", "B", "B", "B", "B", "N", "N", "N", "N", "N", "N", "N", "B", "B", "B", "B", "B", "B", "B", "N", "N", "N", "N", "N", "N", "N", "B", "B", "B", "B", "B", "B", "B", "N", "N", "N", "N", "P", "P", "P", "P", "P", "P", "W", "W", "W", "P", "P", "P", "P", "P", "P", "W", "W", "W", "P", "P", "P", "P", "P", "P", "W", "W", "W", "P", "P", "P"], "cartesian_positions_angstrom": [[-0.226, 3.098, -11.095], [-6.452, 2.914, -11.026], [-1.93, 5.546, -10.959], [-5.526, 5.247, -10.983], [0.642, 5.34, -10.912], [-3.739, 2.679, -10.849], [-1.655, 2.345, -9.706], [-3.588, 4.857, -9.675], [-6.3, 5.278, -8.591], [1.443, 4.876, -8.562], [-4.086, 2.032, -8.418], [-1.378, 2.538, -8.115], [-1.325, 5.426, -8.082], [-3.697, 5.066, -8.07], [-0.112, 2.554, -7.311], [-0.079, 5.166, -7.264], [-4.962, 5.087, -7.251], [-2.572, 2.544, -7.217], [-2.511, 5.13, -7.199], [-7.301, 2.552, -7.182], [-5.482, 2.526, -7.141], [-0.024, 3.841, -6.385], [0.021, 1.299, -6.357], [-5.112, 3.831, -6.33], [-5.072, 6.372, -6.321], [-2.551, 3.824, -6.318], [-2.541, 1.281, -6.3], [-2.6, 6.378, -6.236], [1.283, 3.839, -5.468], [-1.264, 1.274, -5.438], [-3.836, 3.819, -5.426], [-1.282, 3.823, -5.429], [-6.384, 3.875, -5.425], [-3.842, 1.282, -5.402], [-3.841, 6.366, -5.365], [1.281, 5.108, -4.536], [-1.265, 2.552, -4.519], [1.273, 2.573, -4.523], [-3.829, 2.555, -4.508], [-1.277, 5.102, -4.515], [-6.395, 2.569, -4.503], [-3.842, 5.093, -4.491], [2.554, 5.113, -3.619], [0.001, 2.559, -3.619], [-5.113, 2.56, -3.614], [-5.115, 5.109, -3.612], [0.002, 5.107, -3.624], [-2.55, 2.554, -3.618], [-2.556, 5.102, -3.611], [0.0, 1.278, -2.71], [0.0, 3.832, -2.71], [-5.11, 3.832, -2.71], [-5.11, 6.387, -2.71], [-2.555, 1.278, -2.71], [-2.555, 3.832, -2.71], [-2.555, 6.387, -2.71], [-3.832, 6.387, -1.807], [-6.387, 3.832, -1.807], [-1.278, 6.387, -1.807], [-3.832, 3.832, -1.807], [1.278, 3.832, -1.807], [-1.278, 1.278, -1.807], [-1.278, 3.832, -1.807], [-6.387, 2.555, -0.903], [-6.387, 5.11, -0.903], [-3.832, 2.555, -0.903], [-3.832, 5.11, -0.903], [1.278, 5.11, -0.903], [-1.278, 2.555, -0.903], [-1.278, 5.11, -0.903], [-2.555, 5.11, 0.0], [-5.11, 2.555, 0.0], [0.0, 5.11, 0.0], [-2.555, 2.555, 0.0], [-5.11, 5.11, 0.0], [0.0, 0.0, 0.0], [0.0, 2.555, 0.0], [-2.555, 6.387, 0.903], [-5.11, 3.832, 0.903], [-2.555, 1.278, 0.903], [-2.555, 3.832, 0.903], [-5.11, 6.387, 0.903], [0.0, 1.278, 0.903], [0.0, 3.832, 0.903], [-1.278, 3.832, 1.807], [-1.278, 6.387, 1.807], [1.278, 3.832, 1.807], [-1.278, 1.278, 1.807], [-3.832, 3.832, 1.807], [-3.832, 6.387, 1.807], [-6.387, 3.832, 1.807], [-1.278, 5.11, 2.71], [-3.832, 2.555, 2.71], [1.278, 5.11, 2.71], [-1.278, 2.555, 2.71], [-3.832, 5.11, 2.71], [-6.387, 2.555, 2.71], [-6.387, 5.11, 2.71], [-0.004, 2.55, 3.602], [-0.005, 5.109, 3.603], [-5.102, 5.104, 3.612], [0.005, -0.004, 3.61], [-2.558, 2.556, 3.604], [-2.557, 5.112, 3.608], [-5.108, 2.556, 3.61], [0.002, 1.275, 4.506], [-0.006, 3.831, 4.507], [-2.564, 1.278, 4.511], [-2.563, 3.833, 4.522], [-5.101, 6.378, 4.518], [-5.103, 3.829, 4.522], [-2.55, 6.393, 4.523], [-1.283, 1.25, 5.379], [-1.285, 3.828, 5.387], [1.277, 3.814, 5.408], [-6.38, 3.844, 5.422], [-3.844, 1.287, 5.428], [-3.833, 3.832, 5.432], [-3.815, 6.402, 5.425], [-1.291, 2.541, 6.258], [1.256, 5.07, 6.287], [-6.37, 2.598, 6.304], [-3.811, 5.083, 6.326], [-1.29, 5.157, 6.351], [-6.388, 5.119, 6.334], [-3.83, 2.534, 6.41], [-2.506, 2.511, 7.131], [0.005, 5.055, 7.178], [-0.004, 2.494, 7.206], [2.562, 5.115, 7.186], [-2.58, 5.086, 7.251], [-5.102, 5.151, 7.275], [-5.166, 2.685, 7.351], [-0.249, 3.781, 8.066], [-4.972, 6.428, 8.035], [-0.123, 1.251, 8.026], [-5.022, 3.945, 8.182], [-1.648, 1.154, 8.743], [-3.349, 6.446, 8.599], [-1.965, 3.717, 8.621], [0.591, 4.058, 9.749], [-5.425, 3.958, 9.803], [-3.606, 1.44, 9.976], [-3.152, 6.986, 11.06], [-1.473, 4.429, 11.09], [0.209, 1.928, 11.082], [-3.961, 4.716, 11.238], [2.037, 4.729, 11.312], [-2.262, 2.177, 11.432], [-6.11, 3.49, 12.885], [-0.112, 3.424, 12.91], [-1.834, 5.99, 12.929], [-5.271, 5.743, 13.152], [0.643, 5.715, 13.205], [-3.62, 3.174, 13.199], [-7.435, 2.722, 14.394], [-1.491, 2.703, 14.408], [-3.192, 5.255, 14.411], [-6.198, 5.264, 15.466], [-0.241, 5.258, 15.497], [-4.493, 2.67, 15.484], [-6.592, 3.188, 16.715], [-0.638, 3.195, 16.748], [-2.327, 5.713, 16.745], [-1.403, 0.91, 16.945], [-3.138, 3.408, 16.978], [-4.814, 6.014, 16.915]]}}], "notes_on_the_results": {"notes": ["the search could add or remove atoms at the chemical potentials given, as if from a reservoir, and the interface energy includes what that gained; had the two crystals been their only source, with pure elements left over, the same cells would give 5.02 J/m², or less if those elements reacted in turn"]}, "run_times": ["structure search with the learned potential PET-MAD (167 atoms): 1,243 s on 16 vCPUs (AMD EPYC).", "r²SCAN relaxation in our DFT code (167 atoms): 241 s on 16 vCPUs (AMD EPYC).", "r²SCAN single point in our DFT code (167 atoms): 534 s on 16 vCPUs (Intel Xeon)."]}